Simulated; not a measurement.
{"formula": "Ra2BiCmO6", "space_group": "C2/m", "property": "electric field gradients and quadrupole couplings", "method": {"name": "r²SCAN", "program": "dft", "known_error": "In our tests on 74 crystals, none a known magnet or with a U, 83 quadrupole couplings lay typically 10% from the measured ones, but small ones can be far off, and in four salts with nearly degenerate d orbitals Fe's Mössbauer splittings were mostly 1.6 to 3 times too large."}, "notes": ["The gradients are for atoms at rest. Vzz is the tensor's principal value of largest size. A coupling is the size of eQVzz/h, for the isotope's tabulated quadrupole moment Q (Stone, IAEA, INDC(NDS)-0833, 2021, and for Bi arXiv:2503.19488). A site's number counts its element's sites in the structure's order. The gradients are calculated with harder PAW data than usual, which can change the gradients at elements other than Bi by about a tenth.", "Spin–orbit coupling is left out, which can move the gradients at and beside Bi and Cm. In our tests it moved some heavy elements' by next to nothing, and Bi's in Bi₂Se₃ by over half.", "The gradients are those of the magnetic state, whose order, uneven filling of the orbitals or slight distortion can give a site a gradient or an asymmetry that the structure's symmetry forbids. Where it makes a site's atoms differ, the largest is given. An NQR line leaves out the hyperfine field of that order, which would split it.", "The remaining notes are on the crystal's structure and ground state.", "Nearly all the compounds of Cm and Ra from which the hull is built are copies of like elements' compounds, so a missing competing phase is likelier than usual.", "The ground state's two gaps alone don't show whether spin–orbit coupling has inverted the bands.", "With spin–orbit coupling a gap in r²SCAN is usually too narrow, unless the bands are inverted, so it needn't be nearer the real one than the gap without.", "r²SCAN can choose the wrong magnetic order, or give one to a crystal that really has none."], "caution": "Some of these results are doubtful; see the notes after them.", "structure": {"cell": {"a": 10.778, "b": 6.22, "c": 6.238, "beta": 125.32}, "sites": [["Ra", "4i", 0.2503, 0, 0.7511], ["Bi", "2a", 0, 0, 0], ["Cm", "2d", 0, 0.5, 0.5], ["O", "4i", 0.2401, 0, 0.273], ["O", "8j", 0.0169, 0.2408, 0.777]], "relaxed_in": "r²SCAN", "starting_structure": "a guess, made by putting other elements into another crystal's structure, with its cell estimated from like compounds, by learned potentials and a fit to DFT's volumes"}, "values": {"sites": {"Ra": {"Vzz_1e21_V_per_m2": -3.24, "asymmetry": 0.65}, "Bi": {"Vzz_1e21_V_per_m2": 0.34, "asymmetry": 0.61, "Vzz_axis": "at 34° to its shortest bond (to O)", "isotope": "209Bi", "quadrupole_coupling_size_MHz": 3.45, "highest_NQR_line_MHz": 0.557}, "Cm": {"Vzz_1e21_V_per_m2": null}, "O1": {"Vzz_1e21_V_per_m2": 8.22, "asymmetry": 0.05, "isotope": "17O", "quadrupole_coupling_size_MHz": 5.09, "highest_NQR_line_MHz": 1.53}, "O2": {"Vzz_1e21_V_per_m2": 8.19, "asymmetry": 0.01, "isotope": "17O", "quadrupole_coupling_size_MHz": 5.07, "highest_NQR_line_MHz": 1.52}}}, "ground_state": {"method": "r²SCAN", "program": "dft", "energy_above_hull_meV_per_atom": 0, "magnetic_order": "antiferromagnetic"}, "notes_on_the_results": {"notes": ["In 10²¹ V/m², Vzz comes out as +1.71 (asymmetry 0.94) at Cm. That isn't given as a value, since the f shell may be partly filled, and this calculation can't be relied on for which of its orbitals are filled.", "By Löwdin's projections, Bi's p orbital along the axis of Vzz holds 0.57 electrons, and the two across it 0.57 each on average. These counts move charge from anions to cations, so they compare only between sites with like neighbours, and to about 0.03 electron. In our tests an imbalance of under 0.2 electron followed the gradient poorly.", "Where the asymmetry is near 1, Vzz's sign and axis say little.", "The remaining notes are on the crystal's structure and ground state.", "At its size, the gap in r²SCAN is typically 20 to 40% too narrow, by our tests, and can be under half the real one."]}, "run_times": {"this_property": ["r²SCAN single point with electric field gradients (20 atoms, 108 k-points, spin-polarised, 800 eV cutoff): 76 s on 16 vCPUs (Intel Xeon).", "r²SCAN single point (20 atoms, 108 k-points, spin-polarised): 61 s on 16 vCPUs (Intel Xeon).", "Together these used 37 vCPU-minutes."]}}